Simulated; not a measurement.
{"formula": "C14H14MnN10", "space_group": "P2_1/c", "property": "relaxed structure and formation energy", "method": {"name": "r²SCAN+rVV10", "program": "dft", "known_error": "On molecular and organic crystals with hydrogen in our tests, none with a Hubbard U, it put 14 formation energies 0.1 eV per atom below their measured enthalpies, and made volumes 5% too small, on average. Its competing phases and elements may have used one too. Put on one zero, their energies agreed within 0.13 meV per atom in nine of ten, but about one magnetic run in fifty ended in another state."}, "notes": ["The hull is built from a list of measured and predicted phases of these elements, in the same method. Most of those were relaxed by a learned potential and then loosely by DFT, which in a few left the potential's cell as it was.", "In our tests the cohesive energies of 22 transition metals missed by 0.4 eV per atom on average, and a compound carries its elements' errors in proportion.", "The formation energy leaves out zero-point energy, which matters with so much hydrogen.", "An organic compound can lie far above the hull and still keep, since its bonds change only over high barriers.", "The groups are judged by their atoms' distances, and leave out bonds to metals.", "A label such as C1 counts that element's sites, in the structure's order.", "Our list of phases has no other structure of this formula, so none was compared.", "r²SCAN makes azides too stable beside N₂. In our tests without dispersion, 11 metal azides all came out below their measured formation enthalpies (Gray and Waddington, 1956, Proc. R. Soc. Lond. A 235, 106), by 0.5 to 1.1 eV for each N₃ group. So an azide can seem stable though the real one would release energy by giving off N₂.", "Without a U, the gap in r²SCAN+rVV10 of a compound with moments on an open d shell can be several times too narrow.", "r²SCAN+rVV10 can choose the wrong magnetic order, or give one to a crystal that really has none."], "caution": "Some of these results are doubtful; see the notes after them.", "values": {"formation_energy_eV_per_atom": 0.056, "energy_above_hull_meV_per_atom": 280, "cohesive_energy_eV_per_atom": 4.87, "band_gap_eV": 0.76, "gap_is_direct": true, "least_direct_gap_eV": 0.76, "density_g_per_cm3": 1.6, "volume_Å3_per_atom": 10.03, "magnetic_order": "antiferromagnetic", "kind_of_order_is_decided_in_this_method": true, "net_moment_μB_per_formula_unit": 0.0, "covalent_groups_of_non_metals_per_formula_unit": {"C14H14N4": 1, "N3": 2}, "dimensions_of_bonding": 3, "is_polar": false, "nearest_neighbours_Å": {"C–H": 1.08, "N–N": 1.17, "C–N": 1.3, "C–C": 1.38, "Mn–N": 2.14}, "neighbours": {"Mn": "6 N (2 at 2.14, 2 at 2.19 and 2 at 2.25 Å) [MnN₆ octahedron]", "C1 and C3": "1 H at 1.08 Å, 1 N at 1.34 Å and 1 C at 1.38 to 1.39 Å (N–C–C 123°)", "C2 and C5": "1 H at 1.08 Å and 2 C at 1.38 to 1.40 Å (C–C–C 119°)", "C4": "3 C (1 at 1.39, 1 at 1.40 and 1 at 1.47 Å)", "C6": "3 H at 1.09 Å and 1 C at 1.50 Å", "C7": "1 N at 1.30 Å and 2 C at 1.47 and 1.50 Å", "N1 and N3": "1 N at 1.17 to 1.18 Å and 1 Mn at 2.14 to 2.19 Å (N–N–Mn 125 to 141°)", "N2": "2 N at 1.17 and 1.18 Å (177° apart)", "N4": "2 C at 1.34 Å (118° apart) and 1 Mn at 2.25 Å", "N5": "1 C at 1.30 Å and 1 N at 1.37 Å (C–N–N 115°)", "H1, H2, H3, H4, H5, H6 and H7": "1 C at 1.08 to 1.09 Å"}, "lowest_mixture_of_other_formulas": [{"formula": "C3H6N6", "space_group": "P2_1/c", "share_of_atoms": 0.417, "formation_energy_eV_per_atom": -0.23}, {"formula": "C", "share_of_atoms": 0.276}, {"formula": "NH3", "space_group": "P2_13", "share_of_atoms": 0.256, "formation_energy_eV_per_atom": -0.365, "structure_is_from": "the Materials Project"}, {"formula": "MnN", "space_group": "Fm-3m", "share_of_atoms": 0.051, "formation_energy_eV_per_atom": -0.664, "structure_is_from": "the Materials Project"}], "energy_above_that_mixture_meV_per_atom": 280}, "structure": {"cell": {"a": 12.045, "b": 8.466, "c": 7.835, "beta": 101.79}, "sites": [["Mn", "2a", 0, 0, 0], ["C", "4e", 0.1325, 0.1781, 0.5375], ["C", "4e", 0.2095, 0.0654, 0.6166], ["C", "4e", 0.2443, 0.1198, 0.1709], ["C", "4e", 0.3079, 0.1135, 0.7317], ["C", "4e", 0.3254, 0.2235, 0.2552], ["C", "4e", 0.3732, 0.6733, 0.2802], ["C", "4e", 0.388, 0.5026, 0.328], ["N", "4e", 0.0502, 0.5949, 0.758], ["N", "4e", 0.0806, 0.7126, 0.8313], ["N", "4e", 0.1115, 0.6722, 0.4112], ["N", "4e", 0.1475, 0.167, 0.0656], ["N", "4e", 0.4645, 0.055, 0.9534], ["H", "4e", 0.0555, 0.1421, 0.4486], ["H", "4e", 0.1905, 0.5583, 0.0916], ["H", "4e", 0.2548, -0.0069, 0.1875], ["H", "4e", 0.2943, 0.7158, 0.3134], ["H", "4e", 0.3649, 0.6901, 0.1399], ["H", "4e", 0.4015, 0.1803, 0.3406], ["H", "4e", 0.4442, 0.7423, 0.3498]], "relaxed_in": "r²SCAN+rVV10", "before_relaxation": {"source": "a measured one from the Crystallography Open Database", "space_group": "P2_1/c", "cell": {"a": 12.561, "b": 8.516, "c": 8.221, "beta": 105.09}, "sites": [["Mn", "2a", 0, 0, 0], ["C", "4e", 0.1312, 0.1758, 0.5487], ["C", "4e", 0.2078, 0.0646, 0.6262], ["C", "4e", 0.239, 0.1251, 0.1848], ["C", "4e", 0.3039, 0.1117, 0.7409], ["C", "4e", 0.3189, 0.2282, 0.2677], ["C", "4e", 0.3721, 0.6733, 0.293], ["C", "4e", 0.3858, 0.5032, 0.3375], ["N", "4e", 0.057, 0.6064, 0.7503], ["N", "4e", 0.0814, 0.7215, 0.8259], ["N", "4e", 0.107, 0.6691, 0.4122], ["N", "4e", 0.1441, 0.1709, 0.0772], ["N", "4e", 0.4625, 0.0556, 0.9545], ["H", "4e", 0.067, 0.1415, 0.4724], ["H", "4e", 0.1949, 0.5414, 0.1014], ["H", "4e", 0.2512, 0.0182, 0.204], ["H", "4e", 0.3063, 0.7122, 0.3176], ["H", "4e", 0.3666, 0.6864, 0.1751], ["H", "4e", 0.383, 0.1907, 0.3417], ["H", "4e", 0.4346, 0.7308, 0.3576]]}}, "measured": ["Measured at an unlisted temperature: a = 12.561 Å, b = 8.516 Å, c = 8.221 Å and β = 105.09° (Inorganic Chemistry, 2005; COD 4310116). The relaxed volume is 7.9% smaller. In the measured cell, the relaxed fractional coordinates put every atom but H within 0.16 Å of its measured place, and every H within 0.29 Å. A measured place of H is often rough, above all where it was found with X-rays, which hardly see H and put it too near the atom that it is bonded to."], "notes_on_the_results": {"notes": ["DFT reaches this structure both by itself and after a learned potential has taken the relaxation's first steps. No distortion of lower symmetry was looked for, except any that an order of spins or orbitals brings, so the crystal may be unstable against one.", "Its volume ends 8% smaller than in the measured structure from which it began.", "The formation energy is relative to antiferromagnetic δ-Mn (lower in r²SCAN+rVV10 than its usual form), graphite, N₂ molecules and H₂ molecules.", "The band gap is direct, at the zone-boundary point k = (0.5, 0, 0). The valence bands are as high at the zone-boundary point k = (0, 0.5, 0.5), to within 0.01 eV. Here k is in the reciprocal axes of the conventional cell."]}, "run_times": {"relaxation_and_ground_state": ["The learned potential PET-OMat, first guess at the structure, which DFT may not use (78 atoms): 34 s on 4 vCPUs (AMD EPYC).", "r²SCAN+rVV10 single point, 14 runs (spin-polarised): from 18 s (78 atoms, 12 k-points) to 62 s (78 atoms, 60 k-points) on 16 vCPUs (AMD EPYC), summing to 7.8 min.", "r²SCAN+rVV10 relaxation, 5 runs (78 atoms, spin-polarised): from 18 s (12 k-points, 2 steps) to 2.9 min (48 k-points, 16 steps) on 16 vCPUs (AMD EPYC), summing to 5.4 min.", "r²SCAN+rVV10 single point with band energies, 2 runs (78 atoms, 60 k-points, spin-polarised): 2.4 min (bands at 62 k-points) and 2.6 min (bands at 133 k-points) on 16 vCPUs (AMD EPYC).", "Together these used 4.9 vCPU-hours."]}}